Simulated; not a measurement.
{"formula": "InP", "space_group": "F-43m", "property": "a dopant's or impurity's charge states, levels and formation energy", "of": {"defect": "Li on In's site"}, "series": ["Guests on In's site in InP (F-43m)", "Li on In's site in different crystals"], "results": {"r²SCAN+rVV10": {"method": {"name": "r²SCAN+rVV10 supercell at one k-point, searched from several starting structures in PBEsol, corrected for its size, and set against HSE06's band edges, with the energies of the states that are stable or nearly so from a larger supercell of 128 atoms at four k-points", "program": "VASP 6.6.1 for the supercells and the alignment of the band edges, and our DFT code for the host's permittivities, gap in HSE06 and competing phases, with our own scripts for the search, the relaxations and the size correction", "known_error": "As it's run here, against 16 measured levels of s and p elements on a site (12 in Si or Ge), this method was 0.09 eV off on average, or 7% of the gap (34% at worst), where guessing mid-gap is 31% off. That passed our mark. It gave no value for 2 more. The tests of the method as it's run here weren't blind: the calculation, and our rules for which values count, were refined after results on those cases had been seen, though nothing was fitted to them. Formation energies were checked only for 8 interstitial 3d metals in Si, and were 0.43 eV (16%) from measured ones on average, and mostly too low.", "formation_energies": "They are VASP's, all lowered by 0.01 eV, which is our DFT code's difference from it on single points at a charge of −2, each with its own elements. That is because VASP's PAW files here are lighter."}, "values": {"host_band_gap_in_HSE06_eV": 1.42, "stable_charges": [0, -1, -2], "further_charges_may_be_stable": true, "transition_levels": [{"charges": "0/-1", "rests_on": "a hydrogen-like model with r²SCAN's band mass", "above_valence_band_eV": 0.04, "below_conduction_band_eV": 1.37, "kind": "shallow acceptor"}, {"charges": "-1/-2", "rests_on": "a hydrogen-like model with r²SCAN's band mass", "above_valence_band_eV": 0.18, "below_conduction_band_eV": 1.24, "kind": "shallow acceptor"}], "formation_energy_with_fermi_level_at_valence_band_top_eV": {"0": 2.96, "-1": 3.0, "-2": 3.18}, "formation_energy_with_fermi_level_in_mid_gap_eV": 1.77, "growth_for_these_energies": {"favours_the_defect": "most", "chemical_potentials_from_elements_at_0_K_eV": {"Li": -1.12, "In": -0.57}, "in_equilibrium_with": ["solid LiP₂ (structure by analogy)", "solid Li₃InP₂ from our own calculations"]}}, "bader_charges": {"method": "Bader's partition of r²SCAN+rVV10's density in our DFT code, on VASP's structures and spins, in units of e. They are usually much smaller than formal charges.", "by_the_cell's_charge": {"−2": {"guest": 0.85, "atom_that_it_replaces": 0.97, "nearest_neighbours": [{"element": "P", "count": 4, "mean_charge": -1.05, "in_the_perfect_crystal": -0.97}]}}}, "second_code": {"method": "Our DFT code repeated the stable states in r²SCAN+rVV10 as single points on VASP's structures and spins, with its own PAW files and its own energies of the elements. It then searched each for a lower electronic state, with the spin free and the atoms held. The structures, the band edges, any change in a larger supercell and any hydrogen-like estimate are taken from the first calculation, so those aren't checked.", "formation_energy_from_the_elements_in_mid_gap": {"VASP_eV": 1.23, "dft_eV": 1.22, "difference_as_percent": -1.1}, "search_by_charge": {"−2": "It found no state more than 0.05 eV lower."}}}, "HSE06": {"method": {"name": "HSE06 supercell at one k-point, with the atoms relaxed from where r²SCAN+rVV10 left them after a search in PBEsol, and corrected for its size, with r²SCAN+rVV10's changes of energy in a larger supercell of 128 atoms at four k-points", "program": "Our DFT code, after the semilocal runs in VASP 6.6.1, with our own scripts for the search, the relaxations and the size correction", "known_error": "As it's run here, against 18 measured levels of s and p elements on a site (13 in Si or Ge), this method was 0.08 eV off on average, or 9% of the gap (36% at worst), and mostly too high, where guessing mid-gap is 32% off. That passed our mark. The tests of the method as it's run here weren't blind: the calculation, and our rules for which values count, were refined after results on those cases had been seen, though nothing was fitted to them."}, "values": {"host_band_gap_eV": 1.42, "stable_charges": [0, -1, -2], "further_charges_may_be_stable": true, "transition_levels": [{"charges": "0/-1", "above_valence_band_eV": null, "below_conduction_band_eV": null}, {"charges": "-1/-2", "above_valence_band_eV": 0.36, "below_conduction_band_eV": 1.06, "doubt": "Its hole may be widely spread, which in so small a cell makes it too deep"}]}}, "DD-RSH-CAM": {"method": {"name": "DD-RSH-CAM supercell at one k-point, with the atoms relaxed from where r²SCAN+rVV10 left them after a search in PBEsol, and corrected for its size, with r²SCAN+rVV10's changes of energy in a larger supercell of 128 atoms at four k-points", "program": "Our DFT code, after the semilocal runs in VASP 6.6.1, with our own scripts for the search, the relaxations and the size correction", "known_error": "As it's run here, against 16 measured levels of s and p elements on a site (13 in Si or Ge), this method was 0.10 eV off on average, or 10% of the gap (42% at worst), and mostly too high, where guessing mid-gap is 31% off. That passed our mark. It gave no value for 2 more. The tests of the method as it's run here weren't blind: the calculation, and our rules for which values count, were refined after results on those cases had been seen, though nothing was fitted to them."}, "values": {"host_band_gap_eV": 1.45, "stable_charges": [0, -1, -2], "further_charges_may_be_stable": true, "transition_levels": [{"charges": "0/-1", "above_valence_band_eV": null, "below_conduction_band_eV": null}, {"charges": "-1/-2", "above_valence_band_eV": 0.44, "below_conduction_band_eV": 1.01, "doubt": "Its hole may be widely spread, which in so small a cell makes it too deep"}]}}}, "formation_energy_from_the_elements_in_mid_gap": {"about": "The guest comes from its element at 0 K, and any atom that it replaces returns to its own, so no compound limits their chemical potentials. The Fermi level is in the middle of HSE06's gap, and each method has its own lowest charge there. The elements have r²SCAN's structures and magnetic orders in each method, but for weak moments and moves worth under 0.05 eV, and any change that r²SCAN found in a larger supercell is added in each. Unless it's noted otherwise, the r²SCAN and rev-vdW-DF2 values are VASP's, shifted by our DFT code's difference from it on single points in r²SCAN. The HSE06 value comes from the same code and supercells as its levels, with no dispersion forces. The rev-vdW-DF2 value comes from single points in VASP on r²SCAN's structures and spins, at each charge within 0.5 eV of the lowest in r²SCAN. HSE06's and rev-vdW-DF2's formation energies haven't been checked against measurements.", "r²SCAN+rVV10": {"program": "VASP, shifted towards our DFT code", "charge": -2, "energy_eV": 1.22}, "HSE06": {"program": "our DFT code", "charge": -2, "energy_eV": 1.27, "by_charge_with_fermi_level_at_valence_band_top_eV": {"−1": 2.33, "−2": 2.69}}, "rev-vdW-DF2": {"program": "VASP, shifted towards our DFT code", "charge": -2, "energy_eV": 0.7}, "agreement": {"on_the_sign": "they agree", "spread_eV": 0.57, "spread_as_percent_of_the_mean_size": 54}}, "explaining_quantities": {"about": "These are for the first supercell, and the charges that came out stable, except those whose energy is only an estimate. Each functional relaxes from the last one's structure, and stops once it's predicted to gain under 8 meV more (16 in r²SCAN, after its first step), so distances may be a few hundredths of an Å off its own minimum, or still the last one's. One k-point can split bonds that should be equal, by as much as 6% for a soft centre in a narrow gap, and so a splitting of that size doesn't show a real distortion. A guest's move off its site may be false too. Orbitals are Kohn–Sham ones at the supercell's one k-point, which misses the band edges, and count from that functional's own valence-band top with no correction for the cell's charge, so they aren't transition levels. The nearest atoms needn't all be bonded.", "host_band_edges_on_r²SCAN+rVV10's_structure_with_the_mean_potentials_aligned": {"r²SCAN+rVV10": {"valence_band_top_eV": 0.0, "conduction_band_bottom_eV": 1.06}, "HSE06": {"valence_band_top_eV": -0.24, "conduction_band_bottom_eV": 1.18}}, "host_static_permittivity_in_r²SCAN_principal_values": [12.5, 12.5, 12.5], "r²SCAN+rVV10": {"moments_and_shares": "within VASP's atomic spheres", "nearest_atoms_of_the_replaced_atom_Å": {"P": [2.54, 2.55, 2.55, 2.55]}, "by_charge": {"-2": {"nearest_atoms_Å": {"P": [2.39, 2.39, 2.41, 2.42]}, "largest_move_of_a_host_atom_Å": 0.21, "the_cell's_moment_μB": 0, "highest_filled_orbital": {"eV": 0.08, "percent_on_the_guest": 1}, "lowest_empty_orbital": {"eV": 2.2, "percent_on_the_guest": 0}}}}, "HSE06": {"moments_and_shares": "Hirshfeld's and Voronoi's, in our DFT code", "nearest_atoms_of_the_replaced_atom_Å": {"P": [2.54, 2.55, 2.55, 2.55]}, "by_charge": {"-1": {"nearest_atoms_Å": {"P": [2.42, 2.44, 2.46, 2.47]}, "guest_off_its_site_Å": 0.07, "largest_move_of_a_host_atom_Å": 0.17, "the_cell's_moment_μB": 1, "moment_on_the_guest_μB": 0.02, "highest_filled_orbital": {"eV": -0.06, "percent_on_the_guest": 1}, "lowest_empty_orbital": {"eV": 0.32, "percent_on_the_guest": 3}}, "-2": {"nearest_atoms_Å": {"P": [2.41, 2.41, 2.42, 2.43]}, "largest_move_of_a_host_atom_Å": 0.19, "the_cell's_moment_μB": 0, "highest_filled_orbital": {"eV": 0.02, "percent_on_the_guest": 2}, "lowest_empty_orbital": {"eV": 2.65, "percent_on_the_guest": 0}}}}, "DD-RSH-CAM": {"moments_and_shares": "Hirshfeld's and Voronoi's, in our DFT code", "nearest_atoms_of_the_replaced_atom_Å": {"P": [2.54, 2.55, 2.55, 2.55]}, "by_charge": {"-1": {"nearest_atoms_Å": {"P": [2.4, 2.42, 2.45, 2.45]}, "guest_off_its_site_Å": 0.09, "largest_move_of_a_host_atom_Å": 0.19, "the_cell's_moment_μB": 1, "moment_on_the_guest_μB": 0.02, "highest_filled_orbital": {"eV": -0.05, "percent_on_the_guest": 1}, "lowest_empty_orbital": {"eV": 0.48, "percent_on_the_guest": 3}}, "-2": {"no_atom_moved_in_this_functional": true, "nearest_atoms_Å": {"P": [2.39, 2.39, 2.41, 2.42]}, "largest_move_of_a_host_atom_Å": 0.21, "the_cell's_moment_μB": 0, "highest_filled_orbital": {"eV": 0.03, "percent_on_the_guest": 2}, "lowest_empty_orbital": {"eV": 2.74, "percent_on_the_guest": 0}}}}}, "structure": {"host": {"relaxed_in": "r²SCAN+rVV10", "relaxed_by": "our DFT code", "cell": {"a": 5.886}, "sites": [["In", "4a", 0, 0, 0], ["P", "4c", 0.25, 0.25, 0.25]], "starting_structure": "a measured one from the Crystallography Open Database"}, "defect_in_r²SCAN+rVV10": {"supercell_vectors_Å": [[-8.829, 0.0, 8.829], [0.0, 8.829, 8.829], [-8.829, 8.829, 0.0]], "the_16_nearest_atoms_from_the_guest_by_charge_Å": {"-2": [["P", -1.44, -1.3, 1.4], ["P", 1.41, -1.3, -1.44], ["P", 1.34, 1.49, 1.34], ["P", -1.36, 1.47, -1.35], ["In", -0.08, -2.8, 2.89], ["In", 2.9, -2.8, -0.08], ["In", 0.05, -2.8, -2.92], ["In", -2.93, -2.81, 0.05], ["In", 2.87, 0.18, 2.87], ["In", -2.89, 0.17, -2.89], ["In", -2.93, 0.06, 2.9], ["In", 2.9, 0.06, -2.93], ["In", 0.03, 3.0, 2.87], ["In", 2.88, 3.0, 0.03], ["In", -0.06, 2.99, -2.89], ["In", -2.9, 2.99, -0.06]]}}}, "notes": {"on all the methods": ["Charges from 0 to −2 were calculated, in a supercell of 54 atoms whose images lie 12.5 Å apart. There, at one mean-value k-point, away from Γ, VASP relaxed 27 defect structures with PBEsol, and then, with r²SCAN+rVV10, the best at each charge that the defect held. A relaxation stops, often at its first step in the second functional, once it is predicted to gain under 4 meV more in the first or 8 meV in the second (16 after its first step), and that gain is counted. One that runs out of steps may have up to 50 meV left. The size correction (after Kumagai and Oba) uses a static permittivity of 12.5. Of the structures in PBEsol, 16 began from random distortions, at charges of 0 and −2, and twelve of these came to no usable end. Where PBEsol left other forms near the best there, the lowest few were relaxed in r²SCAN+rVV10 too. Last, one in PBEsol began from the best structure of a nearby charge. That stage found no clearly lower state that is counted.", "Only the nearest neighbours are listed, so longer bonds may be left out.", "Every value leaves out spin–orbit coupling, which in r²SCAN+rVV10 narrows the host's gap by 0.03 eV (3%).", "The host was relaxed with its symmetry kept. On a coarser k-mesh that both codes took, VASP's gap with the supercell's PAW files differs from our DFT code's in HSE06 by −0.004 eV (−0.2%), and in DD-RSH-CAM by −0.016 eV (−1.1%).", "DD-RSH-CAM's share of exact exchange comes from the electronic permittivity in r²SCAN, and wasn't made self-consistent. Fitted to the screening in the random-phase approximation on r²SCAN's bands, its inverse range is 1.20 Å⁻¹.", "The search can still miss a lower structure. In 91 settled defects of a random sample, twelve further random starting structures at each charge that they held lowered the least energy at some Fermi level by over 0.1 eV in 11, in r²SCAN's first supercell. The median of those falls was 0.4 eV (17% of the gap), and the largest 1.9 eV. Counting unstable charges too, 27 of 424 states fell by over 0.1 eV. This record's values include no such further random structures.", "To scale any error here, 0.1 eV is 7.1% of this crystal's gap in HSE06. The tests and other runs of ours that the methods' notes cite mostly used earlier builds of the programs."], "on r²SCAN+rVV10": ["Aligned by the mean electrostatic potential, HSE06's valence-band top lies 0.24 eV below r²SCAN+rVV10's, and its conduction-band bottom 0.12 eV above r²SCAN+rVV10's, whose gap is 1.06 eV with the supercell's settings. Unless it is said below, a deep level stays put while those edges move, so its depth changes by that edge's shift.", "With r²SCAN+rVV10, VASP also relaxed the states that are stable or nearly so in a larger supercell, of 128 atoms whose images lie 16.6 Å apart, and corrected them likewise. That changed their energies by +0.16 eV at 0 and +0.01 eV at −2. In that cell they and the perfect crystal were last relaxed with four k-points in place of one, which by itself changed their energies by up to 0.01 eV. The results include those changes, while the structures are the first cell's. Any other charge takes the change of the nearest one that was repeated. Counting from the valence-band top, the first cell alone gave (0/−1) shallow, about 0.045 eV from the valence-band top by a hydrogen-like model; (−1/−2) shallow, about 0.18 eV from the valence-band top by a hydrogen-like model.", "The level (0/−1) is shallow: no deeper state of its hole was found by a search that began in PBEsol, and a hydrogen-like model with a calculated band mass of 0.52 free-electron masses binds it by roughly 0.045 eV. The level (−1/−2) is shallow: no deeper state of its hole was found by a search that began in PBEsol, and a hydrogen-like model with a calculated band mass of 0.52 free-electron masses binds it by roughly 0.18 eV.", "At a charge of −2, it has 4 P at 2.40 Å, where In had 4 P at 2.55 Å.", "At a charge of 0 it or the atoms near it can rearrange, but the best such structure that was found misses being stable by 0.19 eV where it comes nearest: it has 4 P at 2.32 to 2.73 Å, where In had 4 P at 2.55 Å, and lies 0.7 Å off the site, and one P atom has moved 1.3 Å towards the defect's site, and two P have formed a bond of 2.27 Å.", "No run was made at a positive charge, since the search stops where PBEsol shows no level of the defect's own for more holes, so such a state isn't ruled out.", "The chemical potentials rest on energies at 0 K in r²SCAN+rVV10, by our DFT code, of the elements, the host and any competing phases, each relaxed within its symmetry and searched for lower magnetic states in small cells. Those phases were picked from lists of known and predicted crystals by earlier calculations and learned potentials' estimates, so one may have been missed. Unmeasured cells that seem to be only the host with a little of the guest weren't counted.", "The potentials depend on a compound of which our lists have no measured structure. If it isn't really so stable, the defect would usually cost less."], "on HSE06": ["Our DFT code then relaxed the perfect cell and three of the defect's structures in HSE06, on the same lattice but without dispersion forces. The perfect cell's atoms hardly moved. The valence-band top is the perfect cell's highest level, moved by HSE06's step from its k-point to the true top, and the gap of 1.4 eV is HSE06's by our DFT code.", "A carrier is widely spread in the hybrid. In so small a cell such a hole's exchange with itself and the size correction tend to make its level too deep, and it may really be shallow.", "At each structure's end our DFT code searched for a lower electronic state, with the net spin free. The atoms were held in that search, so it can miss a state that is lower only once they have moved. For the states that count it found none more than 0.03 eV lower.", "With r²SCAN+rVV10, VASP also relaxed the states that are stable or nearly so in a larger supercell, of 128 atoms whose images lie 16.6 Å apart, and corrected them likewise. That changed their energies by +0.16 eV at 0 and +0.01 eV at −2. In that cell they and the perfect crystal were last relaxed with four k-points in place of one, which by itself changed their energies by up to 0.01 eV. HSE06 wasn't run in that cell, and its energies at those charges are given the same changes. Any other charge takes the change of the nearest one that was repeated.", "As the Fermi level rises through the gap, the defect's charge goes from 0 to −1, then −2. (0/−1) isn't settled: at a charge of 0, a further hole may well be held like the one before it, but this method can't show by how much. (−1/−2) lies 0.36 eV above the valence-band top and 1.06 eV below the conduction-band bottom. It isn't known whether the defect can turn positive.", "Counting from the valence-band top, the study from r²SCAN+rVV10's energies, in the same gap, has (0/−1) shallow, about 0.045 eV from the valence-band top by a hydrogen-like model; (−1/−2) shallow, about 0.18 eV from the valence-band top by a hydrogen-like model.", "At a charge of −2, it has 4 P at 2.42 Å, where In had 4 P at 2.55 Å. At a charge of −1, with one unpaired electron and 39% of the atoms' spin on three P, it has 4 P at 2.42 to 2.47 Å, where In had 4 P at 2.55 Å.", "At a charge of 0 it can rearrange, but the best such structure that was found misses being stable by 0.31 eV where it comes nearest: it has 4 P at 2.32 to 2.73 Å, where In had 4 P at 2.55 Å, and lies 0.7 Å off the site, and one P atom has moved 1.3 Å towards the defect's site, and two P have formed a bond of 2.27 Å.", "The defect's own relaxation in HSE06 gained 0.01 eV at 0, 0.06 eV at −1 and 0.01 eV at −2. At a charge of −1 a carrier has a wide orbital, which in so small a cell gains up to 0.10 eV too much by exchange with itself, so it may be bound that much less.", "The following capture's numbers are only for information, and aren't settled, since a carrier has a wide orbital, which so small a cell confines. At a charge of −1 the defect can capture an electron from the conduction-band bottom, which frees 1.06 eV. The atoms then move, by 1.2 amu^½ Å in mass-weighted distance, and give 0.09 eV to phonons, so the emission peaks at 0.97 eV. Of that relaxation, 0.04 eV is the correction for the cell's size, mostly for the ions' polarisation beyond it. The motion and its forces are only those within the cell. They relax too little within the cell for the phonons' energy to be told from noise, but by a classical estimate the band is 0.16 eV wide at half its height at 300 K. As it came, that energy is 30 meV, for a Huang–Rhys factor of 3.0, which is only for information. The two states' parabolas cross 2.6 eV up, which is the classical barrier to capture without light. Any error in HSE06's gap passes into these energies.", "These further numbers aren't settled. By HSE06's own states, at 0, −1 and −2, (0/−1) lies 0.27 eV inside the valence band. The energy of so spread a hole depends on the cell. At its one k-point, the perfect crystal's highest filled level lies 0.14 eV below the valence-band top, and the hole gains up to 0.10 eV by exchange with itself."], "on DD-RSH-CAM": ["Our DFT code then relaxed the perfect cell and three of the defect's structures in DD-RSH-CAM, on the same lattice but without dispersion forces. The perfect cell's atoms hardly moved. The valence-band top is the perfect cell's highest level, moved by DD-RSH-CAM's step from its k-point to the true top, and the gap of 1.5 eV is DD-RSH-CAM's by our DFT code. DD-RSH-CAM's share of exact exchange falls from 100% at short range to 10% at long range, which is the inverse of the crystal's electronic permittivity, and is half way between at 0.4 Å.", "A carrier is widely spread in the hybrid. In so small a cell such a hole's exchange with itself and the size correction tend to make its level too deep, and it may really be shallow.", "At each structure's end our DFT code searched for a lower electronic state, with the net spin free. The atoms were held in that search, so it can miss a state that is lower only once they have moved. For the states that count it found none more than 0.03 eV lower.", "With r²SCAN+rVV10, VASP also relaxed the states that are stable or nearly so in a larger supercell, of 128 atoms whose images lie 16.6 Å apart, and corrected them likewise. That changed their energies by +0.16 eV at 0 and +0.01 eV at −2. In that cell they and the perfect crystal were last relaxed with four k-points in place of one, which by itself changed their energies by up to 0.01 eV. DD-RSH-CAM wasn't run in that cell, and its energies at those charges are given the same changes. Any other charge takes the change of the nearest one that was repeated.", "As the Fermi level rises through the gap, the defect's charge goes from 0 to −1, then −2. (0/−1) isn't settled: at a charge of 0, a further hole may well be held like the one before it, but this method can't show by how much. (−1/−2) lies 0.44 eV above the valence-band top and 1.01 eV below the conduction-band bottom. It isn't known whether the defect can turn positive.", "Counting from the valence-band top, the study from r²SCAN+rVV10's energies, in HSE06's gap of 1.4 eV, has (0/−1) shallow, about 0.045 eV from the valence-band top by a hydrogen-like model; (−1/−2) shallow, about 0.18 eV from the valence-band top by a hydrogen-like model.", "At a charge of −2, it has 4 P at 2.40 Å, where In had 4 P at 2.55 Å. At a charge of −1, with one unpaired electron and 37% of the atoms' spin on three P, it has 4 P at 2.40 to 2.45 Å, where In had 4 P at 2.55 Å.", "At a charge of 0 it can rearrange, but the best such structure that was found misses being stable by 0.26 eV where it comes nearest: it has 4 P at 2.32 to 2.73 Å, where In had 4 P at 2.55 Å, and lies 0.7 Å off the site, and one P atom has moved 1.3 Å towards the defect's site, and two P have formed a bond of 2.27 Å.", "The defect's own relaxation in DD-RSH-CAM gained 0.01 eV at 0, 0.03 eV at −1 and 0.00 eV at −2. At a charge of −1 a carrier has a wide orbital, which in so small a cell gains up to 0.17 eV too much by exchange with itself, so it may be bound that much less.", "The following capture's numbers are only for information, and aren't settled, since a carrier has a wide orbital, which so small a cell confines. At a charge of −1 the defect can capture an electron from the conduction-band bottom, which frees 1.01 eV. The atoms then move, by 1.1 amu^½ Å in mass-weighted distance, and give 0.09 eV to phonons, so the emission peaks at 0.92 eV. Of that relaxation, 0.04 eV is the correction for the cell's size, mostly for the ions' polarisation beyond it. The motion and its forces are only those within the cell. They relax too little within the cell for the phonons' energy to be told from noise, but by a classical estimate the band is 0.16 eV wide at half its height at 300 K. As it came, that energy is 31 meV, for a Huang–Rhys factor of 2.8, which is only for information. The two states' parabolas cross 2.5 eV up, which is the classical barrier to capture without light. Any error in DD-RSH-CAM's gap passes into these energies.", "These further numbers aren't settled. By DD-RSH-CAM's own states, at 0, −1 and −2, (0/−1) lies 0.21 eV inside the valence band. The energy of so spread a hole depends on the cell. At its one k-point, the perfect crystal's highest filled level lies 0.14 eV below the valence-band top, and the hole gains up to 0.17 eV by exchange with itself."]}, "run_times": ["HSE06 single point, with a search for lower states, in our DFT code, 2 runs (54 atoms): 9 to 12 s each on one H200.", "HSE06 relaxation, with a search for lower states, in our DFT code, 4 runs (54 atoms): 12 to 31 s each on one H200.", "HSE06 band edges of the host in our DFT code (2 atoms): 5 s on 16 vCPUs (AMD EPYC).", "DD-RSH-CAM single point, with a search for lower states, in our DFT code, 2 runs (54 atoms): 12 to 19 s each on one H200.", "DD-RSH-CAM relaxation, with a search for lower states, in our DFT code, 4 runs (54 atoms): 14 to 30 s each on one H200.", "DD-RSH-CAM band edges of the host in our DFT code (2 atoms): 6 s on 16 vCPUs (AMD EPYC).", "HSE06 single point of a reference in our DFT code, 2 runs (1 atoms): 7 to 15 s each on 8 vCPUs (AMD EPYC).", "r²SCAN+rVV10 single point, with a search for lower states, in our DFT code, 2 runs (54 atoms): 33 to 41 s each on 8 vCPUs (AMD EPYC).", "r²SCAN+rVV10 single point of a reference in our DFT code, 2 runs (1 atoms): 2 to 3 s each on 8 vCPUs (AMD EPYC)."]}